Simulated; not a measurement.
{"formula": "Ba2InRuO6", "space_group": "P-3m1", "property": "magnetic ordering temperature, exchange couplings and magnons", "method": {"name": "r²SCAN fit to collinear orders' energies, with a classical Monte Carlo", "program": "The DFT code and UppASD 6.0.2", "known_error": "On insulators in our tests, it came within a quarter of the measured ordering temperature for 8 of 17, and was mostly too high."}, "notes": ["These values belong to the calculated collinear order, which may well not be the real one, and another order would have others.", "The couplings are from the energies of collinear orders, with the relaxed crystal held. 13 runs were made, in cells of up to 60 atoms. The k-meshes have 12 to 36 points.", "The model leaves out anisotropy, which can hold a collinear order against a small gain.", "The Curie–Weiss temperature is much rougher than an ordering temperature, and can have the wrong sign where couplings compete.", "A coupling's neighbours are the number of such pairs that an atom of its first site has, on average.", "With the same couplings, quantum spins S would have mean-field and Curie–Weiss temperatures (S + 1)/S times as large as these classical ones.", "An element's sites are numbered as they come in the structure.", "The remaining notes are on the crystal's structure and ground state.", "A real form can lie above another if it is made at high pressure or temperature. DFT can also misrank two forms, as r²SCAN puts rutile above anatase, and hcp Co above bcc.", "r²SCAN can choose the wrong magnetic order, or give one to a crystal that really has none."], "caution": "Some of these results are doubtful; see the notes after them.", "structure": {"cell": {"a": 5.862, "c": 14.509}, "sites": [["Ba", "2c", 0, 0, 0.2473], ["Ba", "2d", "1/3", "2/3", 0.0946], ["Ba", "2d", "1/3", "2/3", 0.4019], ["In", "1a", 0, 0, 0], ["In", "2d", "1/3", "2/3", 0.6514], ["Ru", "1b", 0, 0, 0.5], ["Ru", "2d", "1/3", "2/3", 0.8431], ["O", "6i", 0.1561, 0.8439, 0.5778], ["O", "6i", 0.1728, 0.8272, 0.9155], ["O", "6i", 0.513, 0.487, 0.2427]], "relaxed_in": "r²SCAN", "starting_structure": "a measured one from the Crystallography Open Database"}, "values": {"neel_temperature_K": null, "mean_field_temperature_K": null, "curie_weiss_temperature_K": -127, "model_keeps_the_order": false, "magnon_bandwidth_meV": null, "mean_spins_with_what_they_induce_μB": {"Ru1": 3.0, "Ru2": 3.0}, "chief_couplings": [{"pair": "Ru2–Ru2", "distance_Å": 5.67, "neighbours": 3, "spins": "67% opposed", "J_meV": -7.44}, {"pair": "Ru2–Ru2", "distance_Å": 5.86, "neighbours": 6, "spins": "67% opposed", "J_meV": -2.75}, {"pair": "Ru2–Ru2", "distance_Å": 8.16, "neighbours": 3, "spins": "parallel", "J_meV": -0.22}, {"pair": "Ru1–Ru1", "distance_Å": 5.86, "neighbours": 6, "spins": "67% opposed", "J_meV": -3.4}, {"pair": "Ru1–Ru2", "distance_Å": 6.02, "neighbours": 6, "spins": "33% opposed", "J_meV": 0.05}]}, "ground_state": {"method": "r²SCAN", "program": "dft", "energy_above_hull_meV_per_atom": 29, "magnetic_order": "antiferromagnetic"}, "notes_on_the_results": {"notes": ["They are fitted to E = −Σ J e·e over pairs of unit vectors, so a positive J favours parallel spins. There are 6 couplings, out to 8.4 Å, which take in those of longer bonds. Of the couplings, 1 is too small to tell from none, and taken as none. The fit misses the energies by 0.04 meV per spin, where those energies span 22 meV per spin.", "All of one atom's couplings add up to: Ru1 +6.90, Ru2 +12.3 meV. In such a sum each counts as positive where it favours this order. In the model, parallel spins lie 22 meV per spin above this order, with the structure held.", "Cooled in UppASD, the model ends in a spiral or canted state, 0.80 meV per spin below this order. That gain is 13.2% of the cooled state's energy. In that state the Ru2–Ru2 pairs at 5.67 Å that are parallel in this order have a mean cosine of −1.00, and the Ru2–Ru2 pairs at 5.86 Å that are opposed in this order have a mean cosine of +0.17.", "In a classical Monte Carlo (UppASD) the cooled state orders at 11 K, against 50 K in mean field. Since that state isn't the collinear order that was calculated, neither of its temperatures is given as a value. In one direction its order has next to no stiffness, since its layers or chains are hardly coupled or since couplings cancel, and a lone layer or chain of such spins never quite orders. So the Monte Carlo's figure is only an estimate: the temperature at which the order spreads across the finite sample that was simulated, or across one of its layers. Whether and where the real crystal orders would depend on its anisotropy and on quantum fluctuations, which are left out.", "The remaining notes are on the crystal's structure and ground state.", "The crystal lies 29 meV per atom above another structure of this formula, one from Alexandria in space group Fm-3m.", "Without a U, the gap in r²SCAN of a compound with moments on an open d shell can be several times too narrow.", "The ground state leaves out spin–orbit coupling, which is strong on Ru, and can change or remove the moments, and with them the order and any gap."]}, "run_times": {"this_property": ["r²SCAN single point, 11 runs (60 atoms, spin-polarised): from 11 s (16 k-points) to 29 s (12 k-points) on 16 vCPUs (AMD EPYC), summing to 3.2 min.", "r²SCAN single point, 2 runs (30 atoms, 36 k-points, spin-polarised): 21 to 23 s each on 4 vCPUs (AMD EPYC).", "UppASD, classical Heisenberg Monte Carlo temperature scan with the model's ground state (6 spins and 42 couplings per cell, supercells of some thousands of spins): 53 s on 16 vCPUs (AMD EPYC).", "Together these used 69 vCPU-minutes."]}}